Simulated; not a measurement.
{"formula": "Y8MgC4", "space_group": "C2/m", "property": "orbital make-up of the electronic states", "method": {"name": "r²SCAN, with Löwdin's projections of the states", "program": "our DFT code", "known_error": "In our tests on 61 crystals, our DFT code and VASP agreed within 0.05 eV on a centre and 1 point on a share nine times in ten, but another choice of orbitals often changes a share by 10 to 60% of itself, and typically moves a centre by 0.1 eV, or by 0.3 for an early metal's d and 0.7 for a metal's p."}, "notes": ["Our DFT code projects the states on free atoms' orbitals, made orthogonal by Löwdin's method, and our own script averages over energy, so counts and shares are approximate.", "A shell's centre is the mean energy of the middle 80% of its filled states, over all its element's atoms, and its marks are the means around their 10% and 90% points. Its count includes its share of the bonds, so a formally empty shell has one too.", "Energies are from the Fermi level, and states are counted down to −17 eV. A shell may have gaps between its marks, so its centre is a mean and needn't be a level. Weight in a distant band can pull a mark far out, and the centre too.", "Densities of states are of both spins, and are converged to about 5%, except beside narrow peaks and in dips. Those at the Fermi level are averaged over about 0.1 eV, so beside a steep edge they take in its tail.", "The rest of the states lies in shells that aren't named, such as most elements' outer s, or in no orbital, as between the atoms. Most metals' empty p shells aren't projected on, so their neighbours' counts and shares take in part of that weight.", "The d shell of Y is wide enough to take in part of the neighbours' states, so its weight in the filled states and at the Fermi level can be too high.", "The remaining notes are on the crystal's structure and ground state.", "r²SCAN can give a metal moments that are too large, or that the real one lacks, and can choose the wrong order."], "caution": "The crystal's structure or ground state is in some doubt; see the notes after the results.", "values": {"filled_shells": {"Y 4d": {"electrons_per_atom": 1.9, "centre_eV": null, "lower_mark_eV": null, "upper_mark_eV": -0.3}, "C 2p": {"electrons_per_atom": 3.4, "centre_eV": -2.01, "lower_mark_eV": -3.2, "upper_mark_eV": -1.1}}, "states_at_the_fermi_level_per_eV_per_atom": 0.49, "mean_states_per_eV_per_atom_in_ranges_from_the_fermi_level": {"−1.5 to 0 eV": 0.58, "−0.3 to 0 eV": 0.47, "0 to 0.3 eV": 0.67, "0 to 1.5 eV": 0.66}, "shares_at_the_fermi_level_percent": {"Y 4d": 82, "C 2p": 4, "the rest": 13}, "states_at_the_fermi_level_per_eV_per_atom_of_its_element": {"Y 4d": 0.65, "C 2p": 0.068}}, "structure": {"cell": {"a": 17.843, "b": 3.632, "c": 12.295, "beta": 132.29}, "sites": [["Y", "4i", 0.0421, 0, 0.7246], ["Y", "4i", 0.299, 0, 0.9405], ["Y", "4i", 0.3388, 0, 0.6578], ["Y", "4i", 0.3573, 0, 0.4002], ["Mg", "2a", 0, 0, 0], ["C", "4i", 0.1499, 0, 0.4687], ["C", "4i", 0.331, 0, 0.1705]], "relaxed_in": "r²SCAN", "starting_structure": "a calculated one from the Alexandria database"}, "ground_state": {"method": "r²SCAN", "program": "our DFT code", "energy_above_hull_meV_per_atom": 52, "magnetic_order": "ferromagnetic", "kind_of_order_is_decided_in_this_method": false}, "notes_on_the_results": {"notes": ["Part of Y 4d lies far down, among the s bands, which pull its lower mark down to −6.6 eV, and can pull its centre too, which comes out at −1.84 eV, so neither is given as a value.", "Within 1.5 eV of the Fermi level the density of states, per eV and atom and averaged over about 0.1 eV, is highest (1.30) at the lower end of that range. Within 1.5 eV of the Fermi level it is lowest (0.27) at −1.15 eV.", "The remaining notes are on the crystal's structure and ground state.", "The magnetic order is undecided, since a rougher run with opposed spins, which are slight within the atomic spheres, ended near or below parallel spins and wasn't followed up."]}, "run_times": {"this_property": ["Our DFT code, r²SCAN single point with density of states, with its SCF unconverged (13 atoms, 10×10×10 k-mesh, 19×19×19 k-mesh for the density of states, spin-polarised): 12 min on 16 vCPUs (AMD EPYC).", "Our DFT code, r²SCAN single point with density of states (13 atoms, 10×10×10 k-mesh, 19×19×19 k-mesh for the density of states, spin-polarised): 19 min on 32 vCPUs (Intel Xeon).", "Together these used 13 vCPU-hours."]}}